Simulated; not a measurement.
{"formula": "Ca2MnP2", "space_group": "Ibam", "property": "effective masses", "method": {"name": "r²SCAN without spin–orbit coupling or phonons, as the bare bands' conductivity masses, averaged over each edge's carriers at 300 K", "program": "The DFT code and BoltzTraP2 26.3.1", "known_error": "We have no test on magnets, whose masses depend strongly on the functional."}, "notes": ["A carrier's mass is the harmonic mean over directions.", "The distance to the next band is the least at one k-point, among the states within 0.1 eV of the edge.", "The masses are averaged over magnetic domains.", "The moments are held in their order, which a real crystal may have lost at 300 K. Another order, even of nearly the same energy, can halve or double a heavy mass.", "The remaining notes are on the crystal's structure and ground state.", "r²SCAN can choose the wrong magnetic order, or give one to a crystal that really has none."], "caution": "The crystal's structure or ground state is in some doubt; see the notes after the results.", "structure": {"cell": {"a": 6.435, "b": 11.781, "c": 5.842}, "sites": [["Ca", "8j", 0.1761, 0.3571, 0], ["Mn", "4a", 0, 0, 0.25], ["P", "8j", 0.2218, 0.1121, 0]], "relaxed_in": "r²SCAN", "starting_structure": "a calculated one from the Alexandria database"}, "values": {"electron_mass_mₑ": 0.67, "electron_masses_by_direction_mₑ": {"along c": 0.47, "along b": 0.59, "along a": 1.6}, "electron_density_of_states_mass_mₑ": 0.76, "effective_density_of_conduction_states_at_300_K_per_cm3": 1.7e+19, "distance_to_the_next_conduction_band_of_its_spin_eV": 0.03, "hole_mass_mₑ": 1.6, "hole_masses_by_direction_mₑ": {"along b": 0.81, "along a": 2.9, "along c": 3.8}, "hole_density_of_states_mass_mₑ": 2.7, "effective_density_of_valence_states_at_300_K_per_cm3": 1.1e+20, "distance_to_the_next_valence_band_of_its_spin_eV": 0.07}, "ground_state": {"method": "r²SCAN", "program": "dft", "energy_above_hull_meV_per_atom": 0, "magnetic_order": "antiferromagnetic"}, "notes_on_the_results": {"notes": ["The magnetic cell is twice as large as the crystal's primitive cell. That folds the bands, so the next band can be the same one, brought from another wavevector.", "The remaining notes are on the crystal's structure and ground state.", "Without a U, the gap in r²SCAN of a compound with moments on an open d shell can be several times too narrow."]}, "run_times": {"this_property": ["r²SCAN single point with band energies, 7 runs (20 atoms, 120 k-points, spin-polarised): from 21 s (bands at 1 k-point) to 84 s (bands at 320 k-points) on 16 vCPUs, summing to 6.0 min.", "BoltzTraP2, band interpolation and Boltzmann transport (20 atoms, 20 bands, 572 irreducible k-points): 27 s on 4 vCPUs (AMD EPYC).", "Together these used 98 vCPU-minutes."]}}